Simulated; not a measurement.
{"formula": "ScCrI6", "space_group": "P-31m", "property": "effective masses", "method": {"name": "r²SCAN+U+rVV10 without spin–orbit coupling or phonons, as the bare bands' conductivity masses, averaged over each edge's carriers at 300 K", "program": "The DFT code and BoltzTraP2 26.3.1"}, "notes": ["A carrier's mass is the harmonic mean over directions.", "The distance to the next band is the least at one k-point, among the states within 0.1 eV of the edge.", "Spin–orbit coupling on its heavy atoms can change the masses markedly.", "The moments are held in their order, which a real crystal may have lost at 300 K. Another order, even of nearly the same energy, can halve or double a heavy mass.", "These masses can depend strongly on the U, and with the same U two codes differed by a quarter in one of our tests. Real carriers in such a crystal may hop as small polarons, which are left out.", "The remaining notes are on the crystal's structure and ground state.", "In our tests on five chlorides and bromides, the gap in r²SCAN with a U was up to 1.5 eV too narrow.", "With spin–orbit coupling a gap in r²SCAN+U+rVV10 is usually too narrow, so it needn't be nearer the real one than the gap without.", "r²SCAN+U+rVV10 can choose the wrong magnetic order, or give one to a crystal that really has none."], "caution": "Some of these results are doubtful; see the notes after them.", "structure": {"cell": {"a": 7.124, "c": 6.798}, "sites": [["Sc", "1a", 0, 0, 0], ["Cr", "1b", 0, 0, 0.5], ["I", "6k", 0.3145, 0, 0.2625]], "relaxed_in": "r²SCAN+U+rVV10 (U = 1 eV on Cr)", "starting_structure": "a calculated one from the Alexandria database"}, "values": {"electron_mass_mₑ": 9.0, "electron_masses_by_direction_mₑ": {"in the ab plane": 9.7, "along c": 7.8}, "electron_density_of_states_mass_mₑ": 14, "effective_density_of_conduction_states_at_300_K_per_cm3": 1.3e+21, "distance_to_the_next_conduction_band_of_its_spin_eV": 0.0, "hole_mass_mₑ": 1.3, "hole_masses_by_direction_mₑ": {"in the ab plane": 1.2, "along c": 1.5}, "hole_density_of_states_mass_mₑ": 2.0, "effective_density_of_valence_states_at_300_K_per_cm3": 6.8e+19, "distance_to_the_next_valence_band_of_its_spin_eV": 0.08}, "ground_state": {"method": "r²SCAN+U+rVV10", "program": "dft", "energy_above_hull_meV_per_atom": 40, "magnetic_order": "antiferromagnetic"}, "notes_on_the_results": {"notes": ["The magnetic cell is twice as large as the crystal's primitive cell. That folds the bands, so the next band can be the same one, brought from another wavevector.", "The remaining notes are on the crystal's structure and ground state.", "The crystal's relaxation began in space group C2/m with 8 atoms in the primitive cell, and ended within 0.03 Å of the higher symmetry of space group P-31m."], "on_the_method": {"known_error": "We have no test on magnets or on bands as narrow as its electrons', whose masses depend strongly on the functional and the U, and whose real carriers often hop as small polarons."}}, "run_times": {"this_property": ["r²SCAN+U+rVV10 single point with band energies, 7 runs (16 atoms, 80 k-points, spin-polarised): from 28 s (bands at 1 k-point) to 4.4 min (bands at 320 k-points) on 16 vCPUs (Intel Xeon), summing to 20 min.", "BoltzTraP2, band interpolation and Boltzmann transport (16 atoms, 18 bands, 679 irreducible k-points): 25 s on 4 vCPUs (Intel Xeon).", "Together these used 5.3 vCPU-hours."]}}